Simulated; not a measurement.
{"formula": "ZnAl2GeN4", "space_group": "I-42m", "property": "point defect", "of": {"defect": "Al on Zn's site"}, "method": {"name": "r²SCAN supercell at one k-point, searched from several starting structures in PBEsol, corrected for its size, and set against HSE06's band edges", "program": "VASP 6.6.1, with our DFT code for the band edges and the permittivity, and pydefect 0.10.1 for the correction", "known_error": "This sort of defect wasn't checked systematically, but donors' levels deeper than 0.1 eV were 0.4 eV from measured ones on average, and anion vacancies' 0.6 eV; formation energies were 0.5 eV off for Schottky and Frenkel pairs, nearly all in halides, and a like calculation of neutral oxygen vacancies was 0.8 eV off."}, "notes": ["Charges from +1 to −1 were calculated, in a supercell of 80 atoms whose images lie 9.8 Å apart. There, at one mean-value k-point, away from Γ, VASP relaxed ten defect structures with PBEsol, and then, with r²SCAN, the best at each charge that the defect held. A relaxation stops, often at its first step in the second functional, once it is predicted to gain under 4 meV more in the first or 8 meV in the second, and that gain is counted. One that runs out of steps may have up to 50 meV left. The size correction (after Kumagai and Oba) uses a static permittivity of 8.8 to 9.0 by axis.", "The remaining notes are on the crystal's structure and ground state.", "The gap in r²SCAN is typically 20 to 30% too narrow, by our tests."], "caution": "Some of these results are doubtful; see the notes after them.", "structure": {"cell": {"a": 4.462, "c": 8.725}, "sites": [["Zn", "2a", 0, 0, 0], ["Al", "4d", 0, 0.5, 0.25], ["Ge", "2b", 0, 0, 0.5], ["N", "8i", 0.2334, 0.2334, 0.3693]], "relaxed_in": "r²SCAN", "starting_structure": "a calculated one from the Alexandria database"}, "values": {"host_band_gap_eV": 4.23, "stable_charges": [1, 0], "transition_levels": [{"charges": "+1/0", "above_valence_band_eV": 4.18, "below_conduction_band_eV": 0.05, "kind": "shallow donor"}], "formation_energy_with_fermi_level_at_valence_band_top_eV": {"+1": -2.06, "0": 2.12}, "formation_energy_with_fermi_level_in_mid_gap_eV": 0.05, "growth_for_these_energies": {"chemical_potentials_from_elements_at_0_K_eV": {"Al": -2.59, "Zn": 0.0}, "in_equilibrium_with": ["the phases into which the crystal would decompose, in its place", "elemental Ge", "elemental Zn", "solid AlN from the Materials Project", "solid ZnGeN₂ from the Materials Project"]}}, "ground_state": {"method": "r²SCAN", "program": "our DFT code", "energy_above_hull_meV_per_atom": 9, "magnetic_order": "none"}, "notes_on_the_results": {"notes": ["Aligned by the mean electrostatic potential, HSE06's valence-band top lies 0.66 eV below r²SCAN's, and its conduction-band bottom 0.15 eV above r²SCAN's, whose gap is 3.41 eV with the supercell's settings. Unless it is said below, a deep level stays put while those edges move, so its depth changes by that edge's shift.", "The level (+1/0) is shallow: no deeper state of its electron was found by a search that began in PBEsol, and a hydrogen-like model with a calculated band mass of 0.28 free-electron masses binds it by roughly 0.049 eV.", "At a charge of +1, it has 4 N at 1.92 Å, where Zn had 4 N at 2.03 Å.", "By these energies the crystal can't form from N₂ at 1000 K and 1 bar (−1.03 eV for N), so, of the growths that its competing phases allow, the one that needs the least of that gas is taken, whether or not it is the best. These energies put the crystal 9 meV per atom above its competing phases of other formulas, which is within the functional's error, so it is taken as level with them, which narrows the chemical potentials' range or fixes them.", "At a charge of −1 the extra electrons spread widely from each of the search's usual starting structures that settled in PBEsol, whose conduction band lies too low. So three distorted starting structures were relaxed again at a k-point where that band lies 0.87 eV higher. The lowest structure that kept those electrons localised was relaxed in r²SCAN at the usual k-point, and kept them there too.", "With the Fermi level at the valence-band top, the formation energy is 7.21 eV at a charge of −1. By these runs that charge is never stable, and in a larger cell the defect may not keep it.", "With the Fermi level less than 2.06 eV above the valence-band top its energy is below zero, so it would form until it had pushed the Fermi level back.", "Only the nearest neighbours are listed, so longer bonds may be left out. HSE06 often makes so wide a gap too narrow, by a few tenths of an eV or, in the widest, by over 2 eV, so levels may lie further from one edge or both than is given, and one just inside the true gap may be missed. The edges' error also passes into the formation energies of charged states, and of those with a shallow or localised carrier."]}, "run_times": {"this_property": ["Our DFT code, r²SCAN single point (8 atoms, 5×5×5 k-mesh): 6 s on 4 vCPUs (Intel Xeon Platinum 8259CL).", "Our DFT code, HSE06 single point (8 atoms, 75 k-points): 10 s on 16 vCPUs (AMD EPYC).", "Our DFT code, r²SCAN single point with band energies (8 atoms, 245 k-points, bands at 4 k-points): 5 s on 4 vCPUs (Intel Xeon 6975P-C).", "Our DFT code, r²SCAN DFPT Γ-point phonons, permittivity and Born charges with their ground state (8 atoms, 5×5×5 k-mesh, further k-points of its own for the field's response): 36 s on 4 vCPUs (Intel Xeon Platinum 8375C).", "pydefect, finite-size charge corrections, 10 runs: 2 to 3 s each on 4 vCPUs, summing to 22 s.", "Its runs, timed or not, include those on the perfect crystal, and any on an element, but not those behind its hull of competing phases."]}}